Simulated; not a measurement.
{"formula": "K2HgSnSe4", "space_group": "I-42m", "property": "electronic permittivity and Born charges", "method": {"name": "HSE06 perturbation theory, with the ions held, on the structure from r²SCAN+rVV10", "program": "dft", "known_error": "In our tests of HSE06 on 19 crystals without moments, the electronic permittivity was typically 2% from the measured one, and at worst 35% too low."}, "notes": ["The indices and the reflectance, at normal incidence, hold well below the gap and above the vibrations, and the polarisability is by Clausius and Mossotti's relation. A single permittivity is a mean over directions, and the single index and the reflectance follow from the mean electronic permittivity. The principal indices are listed lowest first, and the birefringence is their spread.", "Tensors have x along a and y in the plane of a and b, and a Born tensor is that of the atom at its site's listed position, with a row for each direction of the field.", "The structure's stability wasn't tested in HSE06.", "The values leave out spin–orbit coupling.", "The remaining notes are on the crystal's structure and ground state.", "The gap in r²SCAN+rVV10 is typically 20 to 30% too narrow, by our tests."], "structure": {"cell": {"a": 8.007, "c": 6.994}, "sites": [["K", "4c", 0, 0.5, 0], ["Hg", "2a", 0, 0, 0], ["Sn", "2b", 0, 0, 0.5], ["Se", "8i", 0.1743, 0.1743, 0.2685]], "relaxed_in": "r²SCAN+rVV10", "starting_structure": "a measured one from the Crystallography Open Database"}, "values": {"electronic_permittivity": 5.74, "refractive_index": 2.4, "principal_refractive_indices": [2.237, 2.237, 2.685], "birefringence": 0.448, "reflectance_below_the_gap": 0.169, "electronic_polarisability_Å3_per_formula_unit": 32.8, "electronic_permittivity_tensor": [[5.0, 0, 0], [0, 5.0, 0], [0, 0, 7.21]], "born_charges_e": [{"site": "K", "mean": 1.26, "tensor": [[1.38, 0, 0], [0, 1.33, 0], [0, 0, 1.06]]}, {"site": "Hg", "mean": 2.46, "tensor": [[1.87, 0, 0], [0, 1.87, 0], [0, 0, 3.64]]}, {"site": "Sn", "mean": 2.86, "tensor": [[2.22, 0, 0], [0, 2.22, 0], [0, 0, 4.13]]}, {"site": "Se", "mean": -1.96, "tensor": [[-1.7, -0.28, -0.15], [-0.28, -1.7, -0.15], [0.08, 0.08, -2.47]]}]}, "ground_state": {"method": "r²SCAN+rVV10", "program": "dft", "energy_above_hull_meV_per_atom": 0, "magnetic_order": "none"}, "run_times": {"this_property": ["HSE06 single point (8 atoms, 3×3×3 k-mesh): 14 s on 16 vCPUs (AMD EPYC).", "HSE06 DFPT permittivity and Born charges with their ground state (8 atoms, 3×3×3 k-mesh, further k-points of its own for the field's response): 71 s on 16 vCPUs (AMD EPYC).", "Together these used 23 vCPU-minutes."]}}